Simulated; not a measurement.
{"formula": "LaYRhZn", "space_group": "F-43m", "property": "relaxed structure and formation energy", "method": {"name": "r²SCAN", "program": "dft", "known_error": "On alloys and other crystals with few anions or none in our tests, it missed measured formation enthalpies by 0.05 eV per atom and volumes by 1.5% on average. Its competing phases and elements may have used any of our builds. Put on one zero, their energies agreed within 0.13 meV per atom in nine of ten, but about one magnetic run in fifty ended in another state."}, "notes": ["A learned potential took the relaxation's first steps, and DFT finished it. No distortion of lower symmetry was looked for, except any that an order of spins or orbitals brings, so the crystal may be unstable against one.", "The hull is built from a list of measured and predicted phases of these elements, in the same method. Most of those were relaxed by a learned potential and then loosely by DFT, which in a few left the potential's cell as it was.", "In our tests the cohesive energies of 22 transition metals missed by 0.4 eV per atom on average, and a compound carries its elements' errors in proportion.", "The states at the Fermi level are averaged over about 0.1 eV.", "Our list of phases has no other structure of this formula, so none was compared."], "values": {"formation_energy_eV_per_atom": -0.523, "energy_above_hull_meV_per_atom": 99, "cohesive_energy_eV_per_atom": 4.26, "band_gap_eV": 0.0, "states_at_fermi_level_per_eV_per_atom": 0.57, "unenhanced_sommerfeld_coefficient_mJ_per_K2_per_mol_of_atoms": 1.35, "density_g_per_cm3": 7.19, "volume_Å3_per_atom": 22.86, "magnetic_order": "none", "dimensions_of_bonding": 3, "is_polar": false, "nearest_neighbours_Å": {"La–Rh": 3.1, "La–Zn": 3.1, "Y–Rh": 3.1}, "neighbours": {"La": "4 Rh at 3.10 Å, 4 Zn at 3.10 Å and 6 Y at 3.58 Å", "Y": "4 Rh at 3.10 Å, 4 Zn at 3.10 Å and 6 La at 3.58 Å", "Rh": "4 Y at 3.10 Å and 4 La at 3.10 Å", "Zn": "4 La at 3.10 Å and 4 Y at 3.10 Å"}, "shortest_distances_of_other_pairs_Å": {"Rh–Zn": 3.58}, "lowest_mixture_of_other_formulas": [{"formula": "La5Rh3", "space_group": "P-1", "share_of_atoms": 0.4, "formation_energy_eV_per_atom": -0.67, "structure_is_from": "Alexandria"}, {"formula": "YZn2", "space_group": "Imma", "share_of_atoms": 0.341, "formation_energy_eV_per_atom": -0.453, "structure_is_by_analogy": true}, {"formula": "Y5Rh3", "space_group": "P4/ncc", "share_of_atoms": 0.145, "formation_energy_eV_per_atom": -0.737, "structure_is_by_analogy": true}, {"formula": "Y2Rh2Zn", "space_group": "Immm", "share_of_atoms": 0.114, "formation_energy_eV_per_atom": -0.816, "structure_is_from": "OQMD"}], "energy_above_that_mixture_meV_per_atom": 99}, "structure": {"cell": {"a": 7.151}, "sites": [["La", "4a", 0, 0, 0], ["Y", "4b", 0.5, 0.5, 0.5], ["Rh", "4c", 0.25, 0.25, 0.25], ["Zn", "4d", 0.75, 0.75, 0.75]], "relaxed_in": "r²SCAN", "before_relaxation": {"source": "a calculated one from the Alexandria database", "space_group": "F-43m", "cell": {"a": 7.184}, "sites": [["La", "4a", 0, 0, 0], ["Y", "4b", 0.5, 0.5, 0.5], ["Rh", "4c", 0.25, 0.25, 0.25], ["Zn", "4d", 0.75, 0.75, 0.75]]}}, "notes_on_the_results": {"notes": ["The formation energy is relative to double hcp La, hcp Y (ferromagnetic in r²SCAN, unlike the real metal; the moments lower that metal by about 40 meV per Y atom), fcc Rh and hcp Zn.", "No lower state came from starting with parallel or opposed spins."]}, "run_times": {"relaxation_and_ground_state": ["The learned potential PET-MAD, first guess at the structure, which DFT may not use (4 atoms): 12 s on 4 vCPUs (AMD EPYC).", "r²SCAN single point, 9 runs: from 4 s (4 atoms, 432 k-points, light settings) to 18 s (8 atoms, 256 k-points, spin-polarised, light settings) on 4 vCPUs, summing to 81 s.", "r²SCAN relaxation, 2 runs (4 atoms): 13 s (432 k-points, 4 steps) and 22 s (13×13×13 k-mesh, 3 steps) on 4 vCPUs (Intel Xeon).", "r²SCAN single point with band energies (4 atoms, 8×8×8 k-mesh, bands at 96 k-points): 8 s on 4 vCPUs (AMD EPYC).", "Together these used 9.1 vCPU-minutes."]}}